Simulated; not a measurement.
{"formula": "Er3Os", "space_group": "Pnma", "property": "electric field gradients and quadrupole couplings", "method": {"name": "r²SCAN", "program": "our DFT code", "known_error": "These runs use's own PAW data, which differ from the ground state's."}, "notes": ["The gradients are for atoms at rest. Vzz is the tensor's principal value of largest size. A coupling is the size of eQVzz/h, for the isotope's tabulated quadrupole moment Q (Stone, IAEA, INDC(NDS)-0833, 2021). A site's number counts its element's sites in the structure's order.", "Spin–orbit coupling is left out, which can move the gradients at and beside Os. In our tests it moved some heavy elements' by next to nothing, and Bi's in Bi₂Se₃ by over half.", "We haven't compared a gradient at Os with measurement, so the known error doesn't cover it.", "In our tests on five metals of lanthanides with 4f in the core, each relaxed in both codes, our DFT code's and VASP's gradients at atoms other than the lanthanide and Pt differed by up to a quarter, and small ones and their asymmetries by more.", "Any hyperfine field from the 4f moments of Er is left out.", "The remaining notes are on the crystal's structure and ground state.", "Er is calculated as trivalent, with its 4f electrons held in the core, so their moment and levels are left out. Its PAW file is pslibrary's, regenerated with an added f projector that was set by agreement with VASP.", "The ground state's values with spin–orbit coupling are our DFT code's without it, plus the changes that VASP finds in r²SCAN, since our DFT code can't add it with our PAW files that hold 4f electrons in the core."], "caution": "Some of these results are doubtful; see the notes after them.", "structure": {"cell": {"a": 7.306, "b": 8.899, "c": 6.245}, "sites": [["Er", "4c", 0.0411, 0.25, 0.1271], ["Er", "8d", 0.1739, 0.0628, 0.6686], ["Os", "4c", 0.3835, 0.25, 0.9643]], "relaxed_in": "r²SCAN", "starting_structure": "a calculated one from the Materials Project"}, "values": {"sites": {"Er1": {"Vzz_1e21_V_per_m2": null}, "Er2": {"Vzz_1e21_V_per_m2": null}, "Os": {"Vzz_1e21_V_per_m2": 13.7, "asymmetry": 0.19, "Vzz_axis": "along a", "isotope": "189Os", "quadrupole_coupling_size_MHz": 284, "highest_NQR_line_MHz": 143}}}, "ground_state": {"method": "r²SCAN", "program": "our DFT code", "energy_above_hull_meV_per_atom": null, "magnetic_order_without_4f_moments": null}, "notes_on_the_results": {"notes": ["In 10²¹ V/m², Vzz comes out as −13.3 (asymmetry 0.65) at Er1 and −13.6 (asymmetry 0.98) at Er2. That isn't given as a value, since the 4f electrons are frozen as a round shell, which leaves out their own gradient.", "By Löwdin's projections in our DFT code, Os's d orbitals hold 7.31 electrons, and dxy + dx²−y² − (dxz + dyz)/2 − dz² is −0.03, with z along the axis of Vzz. These counts move charge from anions to cations, so they compare only between sites with like neighbours, and to about 0.03 electron. A positive imbalance makes Vzz more positive, but uneven p orbitals, which aren't counted, often outweigh it.", "Where the asymmetry is near 1, Vzz's sign and axis say little.", "The remaining notes are on the crystal's structure and ground state.", "We don't give the energy above the hull, which is in doubt."]}, "run_times": {"this_property": ["Our DFT code, r²SCAN single point with electric field gradients (16 atoms, 480 k-points): 3.4 min on 4 vCPUs (Intel Xeon).", "Our DFT code, r²SCAN single point with electric field gradients on a coarser k-mesh as a check (16 atoms, 240 k-points): 1.9 min on 4 vCPUs (Intel Xeon).", "Our DFT code, r²SCAN single point (16 atoms, 240 k-points): 15 s on 16 vCPUs (AMD EPYC).", "Together these used 25 vCPU-minutes."]}}